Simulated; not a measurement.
{"formula": "Zr2RhIr", "space_group": "Cmcm", "property": "relaxed structure and formation energy", "method": {"name": "r²SCAN", "program": "dft", "known_error": "On alloys and other crystals with few anions or none in our tests, it missed measured formation enthalpies by 0.05 eV per atom and volumes by 1.5% on average. Its competing phases and elements may have used any of our builds. Put on one zero, their energies agreed within 0.13 meV per atom in nine of ten, but about one magnetic run in fifty ended in another state."}, "notes": ["A learned potential took the relaxation's first steps, and DFT finished it. No distortion of lower symmetry was looked for, except any that an order of spins or orbitals brings, so the crystal may be unstable against one.", "The values with spin–orbit coupling rest on a further run, with no atom moved. All the others leave it out.", "The hull is built from a list of measured and predicted phases of these elements, in the same method. Most of those were relaxed by a learned potential and then loosely by DFT, which in a few left the potential's cell as it was.", "In our tests the cohesive energies of 22 transition metals missed by 0.4 eV per atom on average, and a compound carries its elements' errors in proportion.", "The states at the Fermi level are averaged over about 0.1 eV.", "A label such as Zr1 counts that element's sites, in the structure's order.", "The formation energy is relative to ω-Zr (lower in r²SCAN than its usual form), fcc Rh and fcc Ir."], "structure": {"cell": {"a": 3.42, "b": 19.809, "c": 4.31}, "sites": [["Zr", "4c", 0, 0.0617, 0.25], ["Zr", "4c", 0, 0.8042, 0.25], ["Rh", "4c", 0, 0.4443, 0.25], ["Ir", "4c", 0, 0.6676, 0.25]], "relaxed_in": "r²SCAN", "before_relaxation": {"source": "a calculated one from the Open Quantum Materials Database", "space_group": "Cmcm", "cell": {"a": 3.408, "b": 19.852, "c": 4.369}, "sites": [["Zr", "4c", 0, 0.0613, 0.25], ["Zr", "4c", 0, 0.8044, 0.25], ["Rh", "4c", 0, 0.4437, 0.25], ["Ir", "4c", 0, 0.668, 0.25]]}}, "values": {"formation_energy_eV_per_atom": -0.947, "energy_above_hull_meV_per_atom": 0, "cohesive_energy_eV_per_atom": 6.93, "band_gap_eV": 0.0, "states_at_fermi_level_per_eV_per_atom": 0.37, "unenhanced_sommerfeld_coefficient_mJ_per_K2_per_mol_of_atoms": 0.88, "density_g_per_cm3": 10.86, "volume_Å3_per_atom": 18.25, "magnetic_order": "none", "formation_energy_with_spin_orbit_eV_per_atom": -0.939, "band_gap_with_spin_orbit_eV": 0.0, "states_at_fermi_level_with_spin_orbit_per_eV_per_atom": 0.38, "dimensions_of_bonding": 3, "is_polar": false, "nearest_neighbours_Å": {"Zr–Ir": 2.71, "Zr–Rh": 2.75}, "neighbours": {"Zr1": "2 Ir at 2.71 Å, 6 Rh (4 at 2.75 and 2 at 2.89 Å) and 6 Zr (2 at 3.26 and 4 at 3.42 Å)", "Zr2": "5 Ir (1 at 2.71 and 4 at 2.81 Å), 2 Rh at 3.26 Å and 8 Zr (4 at 3.42 and 4 at 3.49 Å)", "Rh": "8 Zr (4 at 2.75, 2 at 2.89 and 2 at 3.26 Å), 2 Rh at 3.09 Å and 2 Ir at 3.09 Å", "Ir": "7 Zr (3 at 2.71 and 4 at 2.81 Å) and 2 Rh at 3.09 Å"}, "shortest_distances_of_other_pairs_Å": {"Ir–Ir": 3.42}, "lowest_mixture_of_other_formulas": [{"formula": "Zr3RhIr2", "space_group": "Immm", "share_of_atoms": 0.75, "formation_energy_eV_per_atom": -0.968, "structure_is_by_analogy": true}, {"formula": "ZrRh", "space_group": "Pnma", "share_of_atoms": 0.25, "formation_energy_eV_per_atom": -0.871, "structure_is_from": "the Materials Project"}], "energy_above_that_mixture_meV_per_atom": -3}, "notes_on_the_results": {"notes": ["Learned potentials relaxed some other structures of this formula and put them higher, and DFT didn't calculate them. The nearest is in space group Fm-3m, and is estimated to lie about 95 meV per atom higher.", "The relaxed crystal is itself among the listed phases, one from OQMD.", "No lower state came from starting with parallel or opposed spins."]}, "run_times": {"relaxation_and_ground_state": ["The learned potential PET-MAD, first guess at the structure, which DFT may not use (8 atoms): 17 s on 4 vCPUs (AMD EPYC).", "r²SCAN single point, 8 runs (8 atoms): from 11 s (336 k-points, light settings) to 32 s (336 k-points, spin-polarised, light settings) on 4 vCPUs (AMD EPYC), summing to 2.5 min.", "r²SCAN single point, 4 runs (16 atoms, spin-polarised, light settings): from 16 s to 29 s (both of those: 168 k-points) on 16 vCPUs (AMD EPYC), summing to 85 s.", "r²SCAN relaxation, 2 runs (8 atoms, 5 steps): 12 s (336 k-points) and 16 s (640 k-points) on 16 vCPUs (AMD EPYC).", "r²SCAN single point with band energies (8 atoms, 384 k-points, bands at 280 k-points): 11 s on 16 vCPUs (AMD EPYC).", "r²SCAN single point with density of states (8 atoms, 189 k-points, 1,512-point k-mesh for the density of states): 9 s on 16 vCPUs (AMD EPYC).", "r²SCAN+SOC single point with density of states (8 atoms, 189 k-points, 1,512-point k-mesh for the density of states): 37 s on 16 vCPUs (AMD EPYC).", "Together these used 57 vCPU-minutes."]}}